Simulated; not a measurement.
{"formula": "C12H14BiBr5N2", "space_group": "P2_1", "property": "spin–orbit splittings at the band edges", "method": {"name": "r²SCAN with spin–orbit coupling", "program": "dft", "known_error": "In our tests on 11 semiconductors with no atom heavier than tellurium, r²SCAN's split-off energies were typically 5% under the measured ones (in Carrier and Wei, arXiv:cond-mat/0403409), while its gaps are usually too narrow, and its spin splittings have had only one test against measurement (Sakano et al., arXiv:1205.3005)."}, "notes": ["The bands, and so the gap, were made self-consistent with spin–orbit coupling, with no atom moved.", "Coordinates of k are in the reciprocal axes of the conventional cell.", "The remaining notes are on the crystal's structure and ground state.", "Without spin–orbit coupling, the gap in r²SCAN+rVV10 of a compound of Pb, Bi or Po can be far wider than the real one, as it is in PbTe and Bi₂Te₃.", "With spin–orbit coupling a gap in r²SCAN+rVV10 is usually too narrow, so it needn't be nearer the real one than the gap without."], "values": {"r²SCAN_gap_without_the_coupling_eV": 1.73, "r²SCAN_gap_with_the_coupling_eV": 1.54, "valence_top_at": "zone-boundary point k = (0.5, 0, 0)", "conduction_bottom_at": "near k = (0.5, 0, −0.17)", "valence_spin_splitting_meV": 0, "valence_spin_splitting_coefficient_α_eV_Å": "under 0.05", "conduction_spin_splitting_meV": 6}, "structure": {"cell": {"a": 5.815, "b": 16.371, "c": 10.116, "beta": 101.72}, "sites": [["N", "2a", 0.0202, 0.0041, 0.3555], ["N", "2a", 0.0212, 0.0951, 0.8471], ["H", "2a", -0.0164, 0.4715, 0.2052], ["H", "2a", 0.1087, 0.4942, 0.0635], ["H", "2a", 0.206, 0.1021, 0.4583], ["H", "2a", 0.104, 0.6016, 0.5448], ["H", "2a", 0.0018, 0.1286, 0.3086], ["H", "2a", 0.2045, 0.9969, 0.9503], ["H", "2a", 0.1837, 0.4714, 0.5069], ["H", "2a", 0.2488, 0.6191, 0.0525], ["H", "2a", 0.2774, 0.7639, 0.1161], ["H", "2a", 0.1987, 0.3266, 0.569], ["H", "2a", 0.2257, 0.886, 0.1387], ["H", "2a", 0.231, 0.0288, 0.2186], ["H", "2a", 0.2975, 0.2237, 0.6784], ["H", "2a", 0.2979, 0.0793, 0.7497], ["Bi", "2a", 0.4958, 0.2995, 0.2444], ["C", "2a", 0.009, 0.8426, 0.2759], ["C", "2a", 0.0048, 0.2574, 0.7712], ["C", "2a", 0.0337, 0.0086, 0.8855], ["C", "2a", 0.0316, 0.0899, 0.3979], ["C", "2a", 0.1344, 0.6454, 0.1134], ["C", "2a", 0.0956, 0.449, 0.5843], ["C", "2a", 0.1461, 0.7266, 0.1495], ["C", "2a", 0.1035, 0.3681, 0.6218], ["C", "2a", 0.1337, 0.9011, 0.2183], ["C", "2a", 0.1375, 0.9809, 0.2599], ["C", "2a", 0.1706, 0.204, 0.7367], ["C", "2a", 0.1756, 0.1237, 0.7755], ["Br", "2a", 0.0034, 0.2977, 0.2357], ["Br", "2a", 0.4263, 0.7228, 0.4993], ["Br", "2a", 0.4251, 0.3791, 0.9902], ["Br", "2a", 0.4722, 0.9574, 0.6313], ["Br", "2a", 0.4706, 0.1417, 0.1224]], "relaxed_in": "r²SCAN+rVV10", "starting_structure": "a measured one from the Crystallography Open Database"}, "ground_state": {"method": "r²SCAN+rVV10", "program": "dft", "energy_above_hull_meV_per_atom": 163, "magnetic_order": "none"}, "notes_on_the_results": {"notes": ["Without the coupling, neither edge is a threefold level that lies clear of the other bands, so no split-off energy is given.", "Spins at the valence edge: the band's two branches lie within 1 meV of each other. Near the zone-boundary point k = (0.5, 0, 0) they have no splitting that is linear in k, or one with a coefficient under 0.05 eV Å. The fit gives about 0.041, which is too small to be resolved here.", "Spins at the conduction edge: the band's two branches lie 6.5 meV apart. The edge lies 0.106 Å⁻¹ from the zone-boundary point k = (0.5, 0, 0), where time reversal makes them meet, and 3.5 meV lower than the band there. Near that point they part by 2αk, with α of 0.15 eV Å roughly along [1 0 0] and next to nothing across it. But the edge lies in a direction in which they part far less, so it has been moved by something else, and no linear coefficient describes it."]}, "run_times": {"this_property": ["r²SCAN single point, 2 runs (68 atoms): 17 s (12 k-points) and 39 s (48 k-points) on 16 vCPUs (AMD EPYC).", "r²SCAN single point with band energies, 3 runs (68 atoms, 12 k-points): from 28 s (bands at 16 k-points) to 39 s (bands at 35 k-points) on 16 vCPUs (AMD EPYC), summing to 95 s.", "r²SCAN+SOC single point with band energies (68 atoms, 12 k-points, with a search for the band edges over many further k-points): 4.2 min on 16 vCPUs (AMD EPYC).", "Together these used 1.8 vCPU-hours."]}}